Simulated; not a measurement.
{"formula": "TlRuO4Cl", "space_group": "C2/m", "property": "spin–orbit splittings at the band edges", "method": {"name": "r²SCAN with spin–orbit coupling", "program": "dft", "known_error": "In our tests on 11 semiconductors with no atom heavier than tellurium, r²SCAN's split-off energies were typically 5% under the measured ones (in Carrier and Wei, arXiv:cond-mat/0403409), while its gaps are usually too narrow, and its spin splittings have had only one test against measurement (Sakano et al., arXiv:1205.3005)."}, "notes": ["The bands, and so the gap, were made self-consistent with spin–orbit coupling, with no atom moved.", "The crystal has an inversion, which with time reversal keeps every level twofold, so no band's spins are split.", "Coordinates of k are in the reciprocal axes of the conventional cell."], "caution": "The crystal's structure or ground state is in some doubt; see the notes after the results.", "structure": {"cell": {"a": 11.171, "b": 7.229, "c": 6.692, "beta": 102.27}, "sites": [["Tl", "4i", 0.1847, 0, 0.0425], ["Ru", "4i", 0.3633, 0, 0.7088], ["Cl", "4i", 0.0234, 0, 0.2666], ["O", "4i", 0.2985, 0, 0.4567], ["O", "4i", 0.4833, 0, 0.2112], ["O", "8j", 0.2056, 0.3282, 0.1616]], "relaxed_in": "r²SCAN+rVV10", "starting_structure": "a calculated one from the Alexandria database"}, "values": {"r²SCAN_gap_without_the_coupling_eV": 0.74, "r²SCAN_gap_with_the_coupling_eV": 0.76, "valence_top_at": "near k = (0.5, 0, −0.21)", "conduction_bottom_at": "zone-boundary point k = (0, 0, 0.5)", "valence_spin_splitting_meV": 0, "valence_spin_splitting_coefficient_α_eV_Å": 0, "conduction_spin_splitting_meV": 0, "conduction_spin_splitting_coefficient_α_eV_Å": 0}, "ground_state": {"method": "r²SCAN+rVV10", "program": "dft", "energy_above_hull_meV_per_atom": 141, "magnetic_order": "none"}, "notes_on_the_results": {"notes": ["Without the coupling, neither edge is a threefold level that lies clear of the other bands, so no split-off energy is given.", "The remaining notes are on the crystal's structure and ground state.", "At its size, the gap in r²SCAN+rVV10 is typically 20 to 40% too narrow, by our tests, and can be under half the real one."]}, "run_times": {"this_property": ["r²SCAN single point (14 atoms, 48 k-points): 10 s on 4 vCPUs (Intel Xeon).", "r²SCAN single point (14 atoms, 160 k-points): 9 s on 16 vCPUs (Intel Xeon).", "r²SCAN single point with band energies, 3 runs (14 atoms, 84 k-points): from 6 s (bands at 49 k-points) to 18 s (bands at 151 k-points) on 16 vCPUs (Intel Xeon), summing to 35 s.", "r²SCAN+SOC single point with band energies (14 atoms, 60 k-points, with a search for the band edges over many further k-points): 25 s on 16 vCPUs (Intel Xeon).", "Together these used 19 vCPU-minutes."]}}